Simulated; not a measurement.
{"formula": "YHf3", "space_group": "P6_3/mmc", "property": "optical response and colour of a metal", "method": {"name": "r²SCAN", "program": "dft", "known_error": "In our tests on 21 metals, its reflectance near 633 nm missed the measured one by 4 percentage points in the median, but by 19 to 28 in copper, TiN and AuAl₂, and in an earlier test by 38 in VN."}, "notes": ["The spectrum is that of independent particles, without local fields or spin–orbit coupling. The free electrons' damping isn't calculated, but taken as 0.1 eV. The transitions between bands are smeared by 0.1 eV, and their lifetimes, which would smooth peaks and dips, are left out.", "A reflectance is a flat surface's at normal incidence, and the colour is that of its mirror reflection in daylight. They and ε are means over polarisations. The film is free-standing and has that mean ε, and the sunlight is AM1.5G. The sphere is far smaller than the wavelength, and a value for a range is a mean over photon energy. The dip is the lowest clear local minimum from 390 to 750 nm, and its place is only rough.", "The lowest plasmon is taken as the first energy at which ε₁ rises through zero with an ε₂ under 2, or under 5 if that zero is sharp. The strongest peak of energy loss can lie far higher. Over 8 eV ε₁ often grazes zero, so the plasmon can be many eV wide, and another zero could have counted. Its energy hasn't been tested against measurement."], "values": {"unscreened_plasma_energy_of_free_electrons_eV": 3.29, "least_unscreened_plasma_energy_over_polarisations_eV": 2.8, "polarisation_of_plasmon_and_onset": "across c", "lowest_plasmon_eV": 15.96, "interband_onset_eV": null, "reflectance_percent": {"450 nm": 55, "550 nm": 55, "633 nm": 55, "650 nm": 54}, "permittivity_at_633_nm": {"ε1": 0.89, "ε2": 24}, "dip_in_reflectance": {"wavelength_nm": 480, "reflectance_percent": 49}, "interband_ε2": {"0.5 eV": 49, "0.75 eV": 40, "1 eV": 39, "1.25 eV": 31, "1.5 eV": 27, "2 eV": 24, "3 eV": 16, "5 eV": 5.3}, "colour_CIELAB": {"L*": 79, "a*": 1, "b*": 1, "C*": 2}, "sunlight_absorbed_by_an_opaque_piece_percent": 42, "daylight_through_a_10_nm_film_percent": 22, "width_of_hyperbolic_range_eV": 0.0, "absorption_of_a_small_sphere_in_water_um2_per_um3": {"400 to 700 nm": 13, "700 to 1350 nm": 5.1}, "mean_interband_ε2_from_800_to_2500_nm": 37}, "structure": {"cell": {"a": 6.627, "c": 5.132}, "sites": [["Y", "2c", "1/3", "2/3", 0.25], ["Hf", "6h", 0.8406, 0.6812, 0.25]], "relaxed_in": "r²SCAN", "starting_structure": "a guess, made by putting other elements into another crystal's structure, and relaxing or resizing it with learned potentials"}, "ground_state": {"method": "r²SCAN", "program": "dft", "energy_above_hull_meV_per_atom": 116, "magnetic_order": "none"}, "notes_on_the_results": {"notes": ["The free electrons' plasma energy is 3.29 eV (3.5 across c and 2.8 along c). The plasmon is given for light polarised across c, where the crystal conducts best. That polarisation's ε₁ first rises through zero at 0.90 eV, but with an ε₂ of 33 that is too damped to count as a plasmon. The lowest zero that is sharp, or has little loss, is the plasmon at 15.96 eV.", "For light polarised across c, the ε₂ of the transitions between bands is already over 1 at 0.3 eV, the lowest energy that is looked at, so no onset is given. A clear window, in which it stays under 1 just above the plasmon, is looked for only where the plasmon lies under 5 eV.", "At 633 nm, by axis, ε is 3.3 + 19i across c and −3.9 + 35i along c. Depending on the polarisation, it reflects 50% across c and 64% along c, a contrast of 14 points.", "The absorption of a small sphere of it in water has no strong, clear peak between 0.5 and 5 eV, but rises to 94 μm² per μm³ by 5 eV. The sphere's plasmon needs ε₁ near −3.5 and a small ε₂.", "From 1.89 eV to 2.76 eV, ε₁ is negative for one polarisation and positive for another, and that is the widest of several such stretches. But to count as hyperbolic it has to be larger in size than ε₂ in both, and no such range is 0.05 eV wide. Within that stretch it comes nearest at 2.16 eV, where ε is 3.6 + 18i across c and −12 + 23i along c."]}, "run_times": {"this_property": ["r²SCAN single point with independent-particle optics (8 atoms, 441 k-points, 186 bands, k·p interpolation between the k-points): 2.5 min on 4 vCPUs (Intel Xeon)."]}}